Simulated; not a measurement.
{"formula": "LaMg3Ag2", "space_group": "P6/mmm", "property": "optical response and colour of a metal", "method": {"name": "r²SCAN", "program": "dft", "known_error": "In our tests on 21 metals, its reflectance near 633 nm missed the measured one by 4 percentage points in the median, but by 19 to 28 in copper, TiN and AuAl₂, and in an earlier test by 38 in VN."}, "notes": ["The spectrum is that of independent particles, without local fields or spin–orbit coupling. The free electrons' damping isn't calculated, but taken as 0.1 eV. The transitions between bands are smeared by 0.1 eV, and their lifetimes, which would smooth peaks and dips, are left out.", "A reflectance is a flat surface's at normal incidence, and the colour is that of its mirror reflection in daylight. They and ε are means over polarisations. The film is free-standing and has that mean ε, and the sunlight is AM1.5G. The sphere is far smaller than the wavelength, and a value for a range is a mean over photon energy.", "r²SCAN puts the filled d bands of Ag too high, so any transitions from them begin too low, in a true metal by some tenths of an eV. r²SCAN misplaces the f levels of La, so the transitions from or to them are unreliable.", "The lowest plasmon is taken as the first energy at which ε₁ rises through zero with an ε₂ under 2, or under 5 if that zero is sharp. The strongest peak of energy loss can lie far higher. Over 8 eV ε₁ often grazes zero, so the plasmon can be many eV wide, and another zero could have counted. Its energy hasn't been tested against measurement."], "values": {"unscreened_plasma_energy_of_free_electrons_eV": 4.64, "least_unscreened_plasma_energy_over_polarisations_eV": 3.95, "polarisation_of_plasmon_and_onset": "along c", "lowest_plasmon_eV": 9.17, "interband_onset_eV": null, "reflectance_percent": {"450 nm": 55, "550 nm": 62, "633 nm": 72, "650 nm": 71}, "permittivity_at_633_nm": {"ε1": -13, "ε2": 13}, "interband_ε2": {"0.5 eV": 71, "0.75 eV": 50, "1 eV": 33, "1.25 eV": 24, "1.5 eV": 22, "2 eV": 11, "3 eV": 8.3, "5 eV": 3.9}, "plasmonic_quality_−ε1/ε2_at_633_nm": 1.0, "colour_CIELAB": {"L*": 84, "a*": 4, "b*": 8, "C*": 9}, "sunlight_absorbed_by_an_opaque_piece_percent": 32, "daylight_through_a_10_nm_film_percent": 37, "width_of_hyperbolic_range_eV": 0.0, "absorption_of_a_small_sphere_in_water_um2_per_um3": {"400 to 700 nm": 26, "700 to 1350 nm": 4.5}, "mean_interband_ε2_from_800_to_2500_nm": 37}, "structure": {"cell": {"a": 5.919, "c": 4.578}, "sites": [["La", "1a", 0, 0, 0], ["Mg", "3g", 0.5, 0, 0.5], ["Ag", "2c", "1/3", "2/3", 0]], "relaxed_in": "r²SCAN", "starting_structure": "a calculated one from the Alexandria database"}, "ground_state": {"method": "r²SCAN", "program": "dft", "energy_above_hull_meV_per_atom": 0, "magnetic_order": "none"}, "notes_on_the_results": {"notes": ["The free electrons' plasma energy is 4.64 eV (4.0 across c and 5.8 along c). The plasmon is given for light polarised along c, where the crystal conducts best. That polarisation's ε₁ first rises through zero at 3.48 eV, but with an ε₂ of 4.4 that is too damped to count as a plasmon. With such a loss a zero counts only if its width is under a fifth of its energy, and this one's width is 0.79 eV. The lowest zero that is sharp, or has little loss, is the plasmon at 9.17 eV.", "Up to 8 eV, the mean ε₂ of the transitions between bands has a local peak of 7.3 at 3.9 eV. For light polarised along c, the ε₂ of the transitions between bands is already over 1 at 0.3 eV, the lowest energy that is looked at, so no onset is given. A clear window, in which it stays under 1 just above the plasmon, is looked for only where the plasmon lies under 5 eV.", "At 633 nm, depending on the polarisation, it reflects 69% across c and 78% along c, a contrast of 9 points.", "The absorption of a small sphere of it in water has no strong, clear peak between 0.5 and 5 eV, but rises to 128 μm² per μm³ by 5 eV. The sphere's plasmon needs ε₁ near −3.5 and a small ε₂.", "From 3.49 eV to 3.92 eV, ε₁ is negative for one polarisation and positive for another. But to count as hyperbolic it has to be larger in size than ε₂ in both, and no such range is 0.05 eV wide. Within that stretch it comes nearest at 3.68 eV, where ε is −4.0 + 6.8i across c and 2.1 + 6.4i along c."]}, "run_times": {"this_property": ["r²SCAN single point with independent-particle optics (6 atoms, 640 k-points, 52 empty bands, k·p interpolation between the k-points): 10 min on 4 vCPUs (AMD EPYC)."]}}